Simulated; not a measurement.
{"formula": "TiRh2Sn2", "space_group": "Pmmn", "property": "relaxed structure and formation energy", "method": {"name": "r²SCAN", "program": "dft", "known_error": "On alloys and other crystals with few anions or none in our tests, it missed measured formation enthalpies by 0.05 eV per atom and volumes by 1.5% on average. Its competing phases and elements may have used any of our builds. Put on one zero, their energies agreed within 0.13 meV per atom in nine of ten, but about one magnetic run in fifty ended in another state."}, "notes": ["A learned potential took the relaxation's first steps, and DFT finished it. No distortion of lower symmetry was looked for, except any that an order of spins or orbitals brings, so the crystal may be unstable against one.", "The values with spin–orbit coupling rest on a further run, with no atom moved and the spins started along c. All the others leave it out.", "The hull is built from a list of measured and predicted phases of these elements, in the same method. Most of those were relaxed by a learned potential and then loosely by DFT, which in a few left the potential's cell as it was.", "In our tests the cohesive energies of 22 transition metals missed by 0.4 eV per atom on average, and a compound carries its elements' errors in proportion.", "The states at the Fermi level are averaged over about 0.1 eV.", "A label such as Rh1 counts that element's sites, in the structure's order.", "The formation energy is relative to ω-Ti (lower in r²SCAN than its usual form), fcc Rh and grey Sn.", "Our list of phases has no other structure of this formula, so none was compared.", "r²SCAN puts grey tin, the reference for Sn, about 0.1 eV per atom too far below white tin, the metal (against the real difference in Mehl et al., arXiv:2010.07168). So a metal's formation energy can be about 0.1 eV too high for each Sn atom, as our fit to measured intermetallics also finds, with a wide scatter. That changes its energy above the hull only where elemental Sn is a competing phase."], "caution": "Some of these results are doubtful; see the notes after them.", "structure": {"origin_choice": 2, "cell": {"a": 4.406, "b": 4.427, "c": 9.425}, "sites": [["Ti", "2a", 0.25, 0.25, 0.1709], ["Rh", "2b", 0.25, 0.75, 0.005], ["Rh", "2b", 0.25, 0.75, 0.679], ["Sn", "2a", 0.25, 0.25, 0.493], ["Sn", "2a", 0.25, 0.25, 0.8285]], "relaxed_in": "r²SCAN", "before_relaxation": {"source": "a calculated one from the Alexandria database", "space_group": "Pmmn", "origin_choice": 2, "cell": {"a": 4.431, "b": 4.482, "c": 9.475}, "sites": [["Ti", "2a", 0.25, 0.25, 0.1704], ["Rh", "2b", 0.25, 0.75, 0.0054], ["Rh", "2b", 0.25, 0.75, 0.6799], ["Sn", "2a", 0.25, 0.25, 0.493], ["Sn", "2a", 0.25, 0.25, 0.8277]]}}, "values": {"formation_energy_eV_per_atom": -0.629, "energy_above_hull_meV_per_atom": 21, "cohesive_energy_eV_per_atom": 5.05, "band_gap_eV": 0.0, "states_at_fermi_level_per_eV_per_atom": 0.39, "unenhanced_sommerfeld_coefficient_mJ_per_K2_per_mol_of_atoms": 0.92, "density_g_per_cm3": 8.87, "volume_Å3_per_atom": 18.39, "magnetic_order": "ferromagnetic", "kind_of_order_is_decided_in_this_method": false, "net_moment_μB_per_formula_unit": 0.31, "formation_energy_with_spin_orbit_eV_per_atom": -0.625, "band_gap_with_spin_orbit_eV": 0.0, "states_at_fermi_level_with_spin_orbit_per_eV_per_atom": 0.4, "dimensions_of_bonding": 3, "is_polar": false, "nearest_neighbours_Å": {"Rh–Sn": 2.62, "Ti–Rh": 2.62}, "neighbours": {"Ti": "6 Rh (2 at 2.62, 2 at 2.71 and 2 at 2.76 Å) and 6 Sn (1 at 3.04, 4 at 3.12 and 1 at 3.23 Å)", "Rh1": "4 Sn (2 at 2.70 and 2 at 2.77 Å), 4 Ti (2 at 2.71 and 2 at 2.76 Å) and 5 Rh (1 at 3.07 and 4 at 3.12 Å)", "Rh2": "2 Ti at 2.62 Å, 6 Sn (2 at 2.62, 2 at 2.73 and 2 at 2.82 Å) and 1 Rh at 3.07 Å", "Sn1": "4 Rh (2 at 2.73 and 2 at 2.82 Å), 1 Ti at 3.04 Å and 5 Sn (4 at 3.13 and 1 at 3.16 Å)", "Sn2": "6 Rh (2 at 2.62, 2 at 2.70 and 2 at 2.77 Å), 5 Ti (4 at 3.12 and 1 at 3.23 Å) and 1 Sn at 3.16 Å"}, "lowest_mixture_of_other_formulas": [{"formula": "Ti2Rh3Sn2", "space_group": "R3m", "share_of_atoms": 0.7, "formation_energy_eV_per_atom": -0.754, "structure_is_by_analogy": true}, {"formula": "RhSn2", "space_group": "Fm-3m", "share_of_atoms": 0.3, "formation_energy_eV_per_atom": -0.407, "structure_is_by_analogy": true}], "energy_above_that_mixture_meV_per_atom": 21}, "notes_on_the_results": {"notes": ["The relaxed crystal is itself among the listed phases, one from Alexandria.", "The magnetic order is undecided, since the lowest states are too close to rank with confidence. DFT often gives a metal weak moments that the real one lacks, so this one's may not be real."]}, "run_times": {"relaxation_and_ground_state": ["The learned potential PET-MAD, first guess at the structure, which DFT may not use (10 atoms): 12 s on 4 vCPUs (Intel Xeon).", "r²SCAN single point, 9 runs (10 atoms): from 9 s (48 k-points, spin-polarised) to 42 s (180 k-points, spin-polarised, light settings) on 4 vCPUs (AMD EPYC), summing to 3.2 min.", "r²SCAN single point, 11 runs (spin-polarised): from 15 s (20 atoms, 80 k-points, light settings) to 55 s (20 atoms, 96 k-points, light settings) on 16 vCPUs (AMD EPYC), summing to 4.9 min.", "r²SCAN relaxation, 3 runs (spin-polarised): from 27 s (10 atoms, 486 k-points, 4 steps) to 66 s (20 atoms, 252 k-points, 4 steps) on 16 vCPUs, summing to 2.0 min.", "r²SCAN single point with band energies (10 atoms, 504 k-points, bands at 228 k-points, spin-polarised): 23 s on 16 vCPUs (AMD EPYC).", "r²SCAN single point with density of states (10 atoms, 147 k-points, 1,176-point k-mesh for the density of states, spin-polarised): 17 s on 16 vCPUs (AMD EPYC).", "r²SCAN+SOC single point with density of states (10 atoms, 147 k-points, 1,176-point k-mesh for the density of states): 62 s on 16 vCPUs (AMD EPYC).", "Together these used 2.5 vCPU-hours."]}}